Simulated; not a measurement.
{"formula": "Eu3Pd2", "space_group": "R-3", "property": "optical response and colour of a metal", "method": {"name": "r²SCAN", "program": "dft", "known_error": "In our tests on 21 metals, its reflectance near 633 nm missed the measured one by 4 percentage points in the median, but by 19 to 28 in copper, TiN and AuAl₂, and in an earlier test by 38 in VN."}, "notes": ["The spectrum is that of independent particles, without local fields or spin–orbit coupling. The free electrons' damping isn't calculated, but taken as 0.1 eV. The transitions between bands are smeared by 0.1 eV, and their lifetimes, which would smooth peaks and dips, are left out.", "A reflectance is a flat surface's at normal incidence, and the colour is that of its mirror reflection in daylight. They and ε are means over polarisations. The film is free-standing and has that mean ε, and the sunlight is AM1.5G. The sphere is far smaller than the wavelength, and a value for a range is a mean over photon energy.", "These are the figures of the magnetic order that is given, and can change much with that order. The plasma energy and colour can be far off if the moments are false. r²SCAN misplaces the f levels of Eu, so the transitions from or to them are unreliable.", "The lowest plasmon is taken as the first energy at which ε₁ rises through zero with an ε₂ under 2, or under 5 if that zero is sharp. The strongest peak of energy loss can lie far higher. Over 8 eV ε₁ often grazes zero, so the plasmon can be many eV wide, and another zero could have counted. Its energy hasn't been tested against measurement.", "The remaining notes are on the crystal's structure and ground state.", "r²SCAN puts Eu's filled 4f levels too high, which narrows the gap of a compound of divalent Eu or closes it, and its volume can be 5% too small.", "r²SCAN can choose the wrong magnetic order in a metal."], "caution": "The crystal's structure or ground state is in some doubt; see the notes after the results.", "structure": {"cell": {"a": 9.116, "c": 17.274}, "sites": [["Eu", "3a", 0, 0, 0], ["Eu", "6c", 0, 0, 0.2037], ["Eu", "18f", 0.0126, 0.2573, 0.5937], ["Pd", "18f", 0.0227, 0.6082, 0.5657]], "relaxed_in": "r²SCAN", "starting_structure": "a measured one from the Crystallography Open Database"}, "values": {"unscreened_plasma_energy_of_free_electrons_eV": 1.91, "least_unscreened_plasma_energy_over_polarisations_eV": 1.79, "polarisation_of_plasmon_and_onset": "along c", "lowest_plasmon_eV": 10.2, "interband_onset_eV": null, "reflectance_percent": {"450 nm": 46, "550 nm": 50, "633 nm": 53, "650 nm": 54}, "permittivity_at_633_nm": {"ε1": -2.6, "ε2": 15}, "interband_ε2": {"0.5 eV": 54, "0.75 eV": 34, "1 eV": 28, "1.25 eV": 24, "1.5 eV": 20, "2 eV": 15, "3 eV": 8.3, "5 eV": 4.6}, "plasmonic_quality_−ε1/ε2_at_633_nm": 0.17, "colour_CIELAB": {"L*": 76, "a*": 2, "b*": 4, "C*": 4}, "sunlight_absorbed_by_an_opaque_piece_percent": 47, "daylight_through_a_10_nm_film_percent": 34, "width_of_hyperbolic_range_eV": 0.0, "absorption_of_a_small_sphere_in_water_um2_per_um3": {"400 to 700 nm": 23, "700 to 1350 nm": 6.4}, "mean_interband_ε2_from_800_to_2500_nm": 30}, "ground_state": {"method": "r²SCAN", "program": "dft", "energy_above_hull_meV_per_atom": 0, "magnetic_order": "ferromagnetic"}, "notes_on_the_results": {"notes": ["The free electrons' plasma energy is 1.91 eV (1.8 across c and 2.1 along c). The plasmon is given for light polarised along c, where the crystal conducts best. That polarisation's ε₁ first rises through zero at 0.40 eV, but with an ε₂ of 70 that is too damped to count as a plasmon. The lowest zero that is sharp, or has little loss, is the plasmon at 10.20 eV.", "For light polarised along c, the ε₂ of the transitions between bands is already over 1 at 0.3 eV, the lowest energy that is looked at, so no onset is given. A clear window, in which it stays under 1 just above the plasmon, is looked for only where the plasmon lies under 5 eV.", "At 633 nm, depending on the polarisation, it reflects 51% across c and 57% along c, a contrast of 5 points by the unrounded values.", "The absorption of a small sphere of it in water has no strong, clear peak between 0.5 and 5 eV, but rises to 105 μm² per μm³ by 5 eV. The sphere's plasmon needs ε₁ near −3.5 and a small ε₂.", "From 6.83 eV to 7.40 eV, ε₁ is negative for one polarisation and positive for another, and that is the widest of several such stretches. But to count as hyperbolic it has to be larger in size than ε₂ in both, and no such range is 0.05 eV wide. Within that stretch it comes nearest at 7.22 eV, where ε is −0.07 + 2.2i across c and 0.07 + 2.3i along c.", "The remaining notes are on the crystal's structure and ground state.", "Learned potentials relaxed some other structures of this formula and put them higher, and DFT didn't calculate them, so one may still be lower."]}, "run_times": {"this_property": ["r²SCAN single point with independent-particle optics (15 atoms, 324 k-points, 415 bands, k·p interpolation between the k-points, spin-polarised): 7.9 min on 16 vCPUs (AMD EPYC)."]}}